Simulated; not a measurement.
{"formula": "CaPd2Ge", "space_group": "Cmcm", "property": "electric field gradients and quadrupole couplings", "method": {"name": "r²SCAN", "program": "our DFT code", "known_error": "In our tests on 74 crystals, 83 quadrupole couplings of various elements lay typically 10% from the measured ones, and within 25% four times in five, though small ones can be far off."}, "notes": ["The gradients are for atoms at rest. Vzz is the tensor's principal value of largest size. A coupling is the size of eQVzz/h, for the isotope's tabulated quadrupole moment Q (Stone, IAEA, INDC(NDS)-0833, 2021).", "The gradient at Pd is what is left of large parts that cancel. In our repeats of gradients over 0.3 × 10²¹ V/m² that passed our other checks, our DFT code's and VASP's sizes differed by over a quarter at 3 of 36 sites of Pd and 12 of 55 of Pt."], "caution": "Some of these results are doubtful; see the notes after them.", "structure": {"cell": {"a": 4.017, "b": 10.396, "c": 7.161}, "sites": [["Ca", "4c", 0, 0.0592, 0.25], ["Pd", "8f", 0, 0.3472, 0.0542], ["Ge", "4c", 0, 0.7769, 0.25]], "relaxed_in": "r²SCAN", "starting_structure": "a calculated one from the Alexandria database"}, "values": {"sites": {"Ca": {"Vzz_1e21_V_per_m2": 2.21, "asymmetry": 0.23, "Vzz_axis": "along c", "isotope": "43Ca", "quadrupole_coupling_size_MHz": 2.18, "highest_NQR_line_MHz": 0.464}, "Pd": {"Vzz_1e21_V_per_m2": -4.1, "asymmetry": 0.06, "isotope": "105Pd", "quadrupole_coupling_size_MHz": 65.5, "highest_NQR_line_MHz": 19.6}, "Ge": {"Vzz_1e21_V_per_m2": -2.11, "asymmetry": 0.92, "isotope": "73Ge", "quadrupole_coupling_size_MHz": 10.0, "highest_NQR_line_MHz": 1.55}}}, "ground_state": {"method": "r²SCAN", "program": "our DFT code", "energy_above_hull_meV_per_atom": 70, "magnetic_order": "none"}, "notes_on_the_results": {"notes": ["At Pd and Ge, a coarser mesh of k-points may change the gradient by up to a quarter, or by 0.04 × 10²¹ V/m² where it is small.", "Where the asymmetry is near 1, Vzz's sign and axis say little.", "The remaining notes are on the crystal's structure and ground state.", "The crystal lies 70 meV per atom above another structure of this formula, one from Alexandria in space group Pnma."]}, "run_times": {"this_property": ["Our DFT code, r²SCAN single point with electric field gradients, 2 runs (8 atoms): 16 s (1,344 k-points) and 30 s (2,560 k-points) on 16 vCPUs (Intel Xeon)."]}}